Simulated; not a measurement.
{"formula": "La2Se3", "space_group": "Pnma", "property": "refractive index and optical absorption", "method": {"name": "r²SCAN+rVV10 by independent particles, moved to HSE06's gap, without excitons, local fields, phonons or spin–orbit coupling", "program": "dft", "known_error": "In our tests on 54 crystals with direct gaps over 1.2 eV, it missed the refractive index measured below the gap by 3% on average, while Abbe numbers were about a quarter too high, and absorption near the edge was often only half the measured."}, "notes": ["r²SCAN+rVV10 misplaces the f levels of La, so the transitions from or to them are unreliable.", "The onsets share the error of HSE06's gap. In our tests on 150 semiconductors to which it gave 1 to 4 eV, HSE06 missed the measured gap by 0.3 eV on average, and was up to about 1 eV too narrow in ionic ones."], "caution": "Some of these results are doubtful; see the notes after them.", "values": {"refractive_index_at_long_wavelengths": 2.79, "electronic_permittivity": 7.8, "refractive_index_at_589_nm": 3.21, "refractive_index_at_589_nm_by_polarisation": {"along a": 3.2, "along b": 3.17, "along c": 3.26}, "birefringence_at_long_wavelengths": 0.049, "birefringence_at_589_nm": 0.086, "abbe_number": null, "onset_of_direct_absorption_at_1_per_μm_eV": 1.83, "onset_above_band_gap_eV": 0.7, "onset_of_direct_absorption_at_10_per_μm_eV": 2.69, "direct_absorption_at_589_nm_per_μm": 4.2, "efficiency_of_an_ideal_solar_cell_0.5_μm_thick_by_direct_absorption_percent": 16.2}, "structure": {"cell": {"a": 11.632, "b": 4.265, "c": 11.305}, "sites": [["La", "4c", 0.0091, 0.25, 0.1862], ["La", "4c", 0.1917, 0.25, 0.5059], ["Se", "4c", 0.1213, 0.25, 0.9439], ["Se", "4c", 0.2709, 0.25, 0.2016], ["Se", "4c", 0.4526, 0.25, 0.8738]], "relaxed_in": "r²SCAN+rVV10", "starting_structure": "a calculated one from the Alexandria database"}, "ground_state": {"method": "r²SCAN+rVV10", "program": "dft", "energy_above_hull_meV_per_atom": 0, "magnetic_order": "none"}, "notes_on_the_results": {"notes": ["Every transition is moved up by 0.29 eV, which makes the least direct gap 1.13 eV, as in HSE06. That is also its band gap.", "The transition across r²SCAN+rVV10's least direct gap, at Γ, is forbidden or nearly so: its Kane energy 2|p|²/m is under 0.01 eV. The first transition at that point whose mean Kane energy is 1 eV or more lies 1.66 eV higher.", "Direct absorption that is under 1 per μm, but can still matter in a thick piece, begins at the least direct gap of 1.13 eV.", "Some polarisation reaches 1 per μm at 1.78 eV, and at 1.89 eV all of them do, a spread of 0.11 eV. By axis, it is first reached at 1.78 eV along a, 1.89 eV along b and 1.84 eV along c.", "Up to 8 eV, the mean ε₂, smoothed by 0.1 eV, has peaks of 8.8 at 4.0 eV and 11 at 5.8 eV.", "Light of 589 nm lies above the direct gap, so the index there is the real part of a complex one, which we haven't tested and which can change fast with the wavelength. The mean index rises by 0.0105 from 656 to 486 nm, for an Abbe number of 209.8, which doesn't count, since the crystal absorbs at or near those wavelengths.", "Sunlight (AM1.5G) offers 43.5 mA/cm² above the band gap of 1.13 eV, of which a film 500 nm thick on a mirror, with no reflection at its front, absorbs 21.6. With only the radiative loss of a perfect absorber with that gap, a film's efficiency would be 16.2%.", "Spin–orbit coupling, which is left out, narrows the band gap by 0.06 eV, and may move the onsets by as much.", "The remaining notes are on the crystal's structure and ground state.", "Learned potentials relaxed some other structures of this formula and put them higher, and DFT didn't calculate them, so one may still be lower.", "At its size, the gap in r²SCAN+rVV10 is typically 20 to 40% too narrow, by our tests, and can be under half the real one."]}, "run_times": {"this_property": ["HSE06 single point (20 atoms, 32 k-points): 36 s on 32 vCPUs (AMD EPYC).", "r²SCAN+rVV10 single point with independent-particle optics (20 atoms, 72 k-points, 36-point k-mesh for the optics, 336 bands, k·p interpolation between the k-points): 72 s on 16 vCPUs (AMD EPYC).", "r²SCAN+rVV10 single point with independent-particle optics (20 atoms, 72 k-points, 1 k-point for the optics, 127 empty bands): 37 s on 16 vCPUs (AMD EPYC).", "Together these used 48 vCPU-minutes."]}}